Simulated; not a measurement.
{"formula": "K2CaCdAs2", "space_group": "P-4m2", "property": "relaxed structure and formation energy", "method": {"name": "r²SCAN+rVV10", "program": "dft"}, "notes": ["A learned potential took the relaxation's first steps, and DFT finished it. No distortion of lower symmetry was looked for, except any that an order of spins or orbitals brings, so the crystal may be unstable against one.", "The hull is built from a list of measured and predicted phases of these elements, in the same method. Most of those were relaxed by a learned potential and then loosely by DFT, which in a few left the potential's cell as it was.", "The formation energy is relative to bcc K, fcc Ca, hcp Cd and grey As.", "Our list of phases has no other structure of this formula, so none was compared."], "caution": "Some of these results are doubtful; see the notes after them.", "values": {"formation_energy_eV_per_atom": -0.842, "energy_above_hull_meV_per_atom": 0, "cohesive_energy_eV_per_atom": 2.76, "band_gap_eV": 1.09, "gap_is_direct": false, "least_direct_gap_eV": 1.11, "density_g_per_cm3": 3.62, "volume_Å3_per_atom": 29.07, "magnetic_order": "none", "dimensions_of_bonding": 3, "is_polar": false, "nearest_neighbours_Å": {"Ca–As": 2.86, "Cd–As": 2.86, "K–As": 3.39}, "neighbours": {"K": "5 As (1 at 3.39 and 4 at 3.55 Å), 2 Ca at 3.68 Å and 2 Cd at 3.68 Å", "Ca": "4 As at 2.86 Å and 4 Cd at 3.34 Å [CaAs₄ tetrahedron]", "Cd": "4 As at 2.86 Å, 4 Ca at 3.34 Å and 4 K at 3.68 Å [CdAs₄ tetrahedron]", "As": "2 Ca at 2.86 Å, 2 Cd at 2.86 Å and 5 K (1 at 3.39 and 4 at 3.55 Å)"}, "shortest_distances_of_other_pairs_Å": {"K–K": 3.99}, "lowest_mixture_of_other_formulas": [{"formula": "KCaAs", "space_group": "P4/nmm", "share_of_atoms": 0.5, "formation_energy_eV_per_atom": -1.036, "structure_is_by_analogy": true}, {"formula": "KCdAs", "space_group": "P4/nmm", "share_of_atoms": 0.5, "formation_energy_eV_per_atom": -0.555, "structure_is_from": "the Materials Project"}], "energy_above_that_mixture_meV_per_atom": -46}, "structure": {"cell": {"a": 4.722, "c": 7.823}, "sites": [["K", "2g", 0, 0.5, 0.3606], ["Ca", "1a", 0, 0, 0], ["Cd", "1b", 0.5, 0.5, 0], ["As", "2g", 0, 0.5, 0.7934]], "relaxed_in": "r²SCAN+rVV10", "before_relaxation": {"source": "a calculated one from the Open Quantum Materials Database", "space_group": "P-4m2", "cell": {"a": 4.539, "c": 8.25}, "sites": [["K", "2g", 0, 0.5, 0.3626], ["Ca", "1a", 0, 0, 0], ["Cd", "1b", 0.5, 0.5, 0], ["As", "2g", 0, 0.5, 0.789]]}}, "notes_on_the_results": {"notes": ["Through its 4 As, Ca shares edges with 4 Cd, and corners with 4 Ca (Ca–As–Ca 111°). Through its 4 As, Cd shares edges with 4 Ca, and corners with 4 Cd (Cd–As–Cd 111°). That count leaves out K.", "The relaxed crystal is itself among the listed phases, one from OQMD.", "No moments survive from a start with parallel spins.", "The band gap is indirect, from Z to Γ. The least direct gap lies at Γ.", "At its size, the gap in r²SCAN+rVV10 is typically 20 to 40% too narrow, by our tests, and can be under half the real one."], "on_the_method": {"known_error": "On compounds with a large volume per atom in our tests, it missed measured formation enthalpies by 0.06 eV per atom and volumes by 1.7% on average. Its competing phases and elements may have used any of our builds. Put on one zero, their energies agreed within 0.13 meV per atom in nine of ten, but about one magnetic run in fifty ended in another state."}}, "run_times": {"relaxation_and_ground_state": ["The learned potential PET-MAD, first guess at the structure, which DFT may not use (6 atoms): 16 s on 4 vCPUs (Intel Xeon).", "r²SCAN+rVV10 single point, 2 runs (6 atoms): 16 s (75 k-points, spin-polarised) and 16 s (216 k-points) on 4 vCPUs (Intel Xeon).", "r²SCAN+rVV10 relaxation (6 atoms, 75 k-points, 5 steps): 13 s on 4 vCPUs (Intel Xeon).", "r²SCAN+rVV10 single point with band energies, 2 runs (6 atoms, 75 k-points): 17 s (bands at 12 k-points) and 18 s (bands at 59 k-points) on 4 vCPUs (Intel Xeon).", "Together these used 6.4 vCPU-minutes."]}}